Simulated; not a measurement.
{"formula": "Cs2ThO3", "space_group": "C2/m", "property": "orbital make-up of the electronic states", "method": {"name": "r²SCAN, with Löwdin's projections of the states", "program": "our DFT code", "known_error": "In our tests on 61 crystals, our DFT code and VASP agreed within 0.05 eV on a centre and 1 point on a share nine times in ten, but another choice of orbitals often changes a share by 10 to 60% of itself, and typically moves a centre by 0.1 eV, or by 0.3 for an early metal's d and 0.7 for a metal's p."}, "notes": ["Our DFT code projects the states on free atoms' orbitals, made orthogonal by Löwdin's method, and our own script averages over energy, so counts and shares are approximate.", "A shell's centre is the mean energy of the middle 80% of its filled states, over all its element's atoms, and its marks are the means around their 10% and 90% points. Its count includes its share of the bonds, so a formally empty shell has one too.", "What a shell has below the lowest energy that is counted, as in the 2s bands of N, O and F, is left out, so its count can be short.", "Energies are from the valence-band top, and states are counted down to −12 eV, or −17 for Cs 5p. A shell may have gaps between its marks, so its centre is a mean and needn't be a level. Weight in a distant band can pull a mark far out, and the centre too.", "The shares of the highest filled and the lowest empty state are means over any states that are degenerate with them. Those within 0.3 eV can differ, since a flatter band nearby can outweigh that state.", "In reality the 5f states of Th are much changed by spin–orbit coupling and by correlation, which are left out, so their figures are only a rough guide.", "The empty d shell of Cs isn't projected on, so the other atoms' shares take in part of that weight.", "The d shell of Th is wide enough to take in part of the neighbours' states, so its weight in the filled states can be too high.", "The f shell of Th is empty in the free atom, so its count is mixed in from other states, and its weight in the filled states depends much on the projection.", "r²SCAN puts the empty f levels of Th too low, so their share of the lowest empty states can be too high.", "These states are calculated without spin–orbit coupling, which would split Cs 5p, Th 5f and Th 6d.", "The remaining notes are on the crystal's structure and ground state.", "The gap in r²SCAN is typically 20 to 30% too narrow, by our tests.", "With spin–orbit coupling a gap in r²SCAN is usually too narrow, so it needn't be nearer the real one than the gap without."], "caution": "Some of these results are doubtful; see the notes after them.", "structure": {"cell": {"a": 6.647, "b": 11.465, "c": 7.401, "beta": 107.72}, "sites": [["Cs", "2a", 0, 0, 0], ["Cs", "2d", 0, 0.5, 0.5], ["Cs", "4g", 0, 0.341, 0], ["Th", "4h", 0, 0.1668, 0.5], ["O", "4i", 0.1503, 0, 0.6767], ["O", "8j", 0.2311, 0.2059, 0.3193]], "relaxed_in": "r²SCAN", "starting_structure": "a calculated one from the Alexandria database"}, "values": {"filled_shells": {"Cs 5p": {"electrons_per_atom": 5.9, "centre_eV": -7.77, "lower_mark_eV": -8.8, "upper_mark_eV": -7.0}, "Th 6d": {"electrons_per_atom": 1.5, "centre_eV": -1.82, "lower_mark_eV": -4.0, "upper_mark_eV": -0.9}, "Th 5f": {"electrons_per_atom": 0.7, "centre_eV": -0.83, "lower_mark_eV": -1.9, "upper_mark_eV": -0.2}, "O 2p": {"electrons_per_atom": 4.9, "centre_eV": -1.08, "lower_mark_eV": -2.2, "upper_mark_eV": -0.2}}, "shares_within_0.3_eV_of_the_valence_band_top_percent": {"O 2p": 87, "Th 5f": 4, "Th 6d": 1, "the rest": 8}, "shares_within_0.3_eV_of_the_conduction_band_bottom_percent": {"Th 6d": 9, "Th 5f": 3, "O 2p": 2, "the rest": 87}, "shares_of_the_highest_filled_state_percent": {"O 2p": 84, "Th 5f": 4, "Th 6d": 2, "the rest": 10}, "shares_of_the_lowest_empty_state_percent": {"Th 6d": 12, "O 2p": 3, "Th 5f": 2, "the rest": 83}}, "ground_state": {"method": "r²SCAN", "program": "our DFT code", "energy_above_hull_meV_per_atom": 0, "magnetic_order": "none"}, "notes_on_the_results": {"notes": ["The highest energy at which Cs 5p holds most of the states is −7.05 eV, and the next band begins 4.60 eV above that.", "The rest of the states lies in shells that aren't named, such as most elements' outer s, or in no orbital, as between the atoms. At the conduction-band bottom it is so large that the named shells are a poor description. Most metals' empty p shells aren't projected on, so their neighbours' counts and shares take in part of that weight.", "The remaining notes are on the crystal's structure and ground state.", "Learned potentials relaxed some other structures of this formula and put them higher, and DFT didn't calculate them, so one may still be lower."]}, "run_times": {"this_property": ["Our DFT code, r²SCAN single point with density of states (12 atoms, 100 k-points, 800-point k-mesh for the density of states): 29 s on 16 vCPUs (Intel Xeon)."]}}